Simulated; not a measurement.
{"material": "amorphous Ba₀.₇Sc₀.₃O₁.₁₅ on 4H-SiC", "family": "amorphous insulators on GaN and silicon carbide", "design": {"channel": "4H-SiC", "host": "Ba", "guest": "Sc", "share": 0.3, "nitrogen": 0}, "what": "one cell of amorphous Ba₀.₇Sc₀.₃O₁.₁₅", "formula": "Ba32Sc14O53", "method": "Quenched from the melt with the learned potential PET-MAD, which also gave the vibrations, and relaxed with its cell in r²SCAN (our DFT code). The gap with vibrations is from one snapshot, so its difference from the gap at rest is noisy. A gap is at Γ. It passes over one filled level for every 20 anions, and up to as many empty ones that are spread over fewer than ten atoms. Our DFT code is version 0.2.0, and VASP is version 6.6.1, in our patched build r10. PET-MAD gives forces in two ways, as the gradient of its energy and by a quicker direct prediction, which needn't agree with it. This cell was quenched with the gradient, and the glasses in the method's own check against measurements with the direct forces. The optical permittivity is from r²SCAN in VASP.", "check_against_measurements": {"summary": "Barriers for holes were compared with 18 photoemission values from three groups, mostly of simple oxides on GaN. A change of insulator within one group's values was 0.63 eV off, against 1.03 eV for predicting no change, but among the metal oxides alone it was hardly better than predicting no change. Barriers for electrons failed the same check (1.6 eV off, no better than no change), and oxynitrides, the interface's own dipole and the other properties are unchecked.", "properties": {"barrier for holes": {"bar": "missed, with an error in a change of 0.63 eV, where 0.5 was allowed and predicting no change gives 1.03", "least_change_taken_as_resolved": "0.65 eV"}}, "failed": {"barrier for electrons": "an error in a change of 1.63 eV, against a bar of 0.50 and 1.60 for predicting no change"}}, "known_limit": "Against 12 measured cases on GaN and SiC, ten of this method's conduction edges were within about 0.8 eV, as often high as low. MgO's was about 3 eV too low, and that of an oxide of Al and Ti 1.5 eV too high. So a change in the barrier for electrons between insulators was no better than predicting none.", "caveats": ["By our own rule, a cell is partly crystallised if its cations' strongest Bragg peak is over half a perfect crystal's. Glassy ones have 0.15 to 0.4 of it, and some lie between.", "The hybrid's gaps of these glasses can miss those of real films by about 2 eV either way. Silica's is 9.9 eV against a measured 8.9 (Afanas'ev and Stesmans, 2000), and MgO's barriers on GaN are 2.3 eV for holes and 0.1 for electrons, against a measured 1.2 and 2.8 (Supardan and colleagues, 2019)."], "quench_ps": 13.8, "partly_crystallised": false, "density_g_cm3": 4.745, "optical_permittivity_zz": 3.54, "gap_ev": {"r2scan": 2.956, "hse06": 3.834, "dielectric_dependent_pbe0": 4.823, "dielectric_dependent_pbe0_with_vibrations": 4.495}, "cations": {"Ba": {"anions_around": 5.5, "median_bond_angstrom": 2.712}, "Sc": {"anions_around": 4.286, "median_bond_angstrom": 2.006}}, "largest_force_left_ev_angstrom": 0.082, "structure_from_learned_potential": {"lattice_angstrom": [[12.919, 0.0, 0.0], [0.0, 12.919, 0.0], [0.0, 0.0, 12.919]], "sites_fractional": [["Ba", 0.4166, 0.3815, 0.4114], ["O", 0.4899, 0.3265, 0.7768], ["O", 0.2118, 0.0931, 0.2528], ["Sc", 0.9186, 0.4422, 0.7803], ["Ba", 0.3027, 0.2464, 0.1741], ["Ba", 0.5266, 0.0975, 0.8256], ["Ba", 0.7729, 0.0069, 0.9051], ["Ba", 0.4449, 0.9888, 0.0681], ["O", 0.4825, 0.6333, 0.7141], ["O", 0.7275, 0.7763, 0.3039], ["O", 0.3346, 0.7993, 0.9679], ["Ba", 0.0918, 0.4746, 0.5577], ["O", 0.2332, 0.9972, 0.5046], ["Sc", 0.1027, 0.6088, 0.1945], ["O", 0.623, 0.3707, 0.9655], ["Ba", 0.3855, 0.748, 0.5923], ["Ba", 0.5772, 0.1514, 0.4173], ["O", 0.3842, 0.4633, 0.9236], ["Ba", 0.5918, 0.9237, 0.6177], ["Sc", 0.0972, 0.6462, 0.7831], ["O", 0.0983, 0.5686, 0.3453], ["O", 0.2637, 0.0376, 0.9888], ["Sc", 0.5673, 0.2337, 0.1429], ["O", 0.2332, 0.6772, 0.1505], ["Sc", 0.2643, 0.1691, 0.9234], ["Ba", 0.8194, 0.1263, 0.1766], ["Sc", 0.2019, 0.752, 0.0183], ["O", 0.1504, 0.7668, 0.7073], ["Ba", 0.8383, 0.0069, 0.5559], ["Ba", 0.0287, 0.1983, 0.7858], ["Ba", 0.1315, 0.8402, 0.5228], ["O", 0.5673, 0.6266, 0.196], ["Sc", 0.7169, 0.3519, 0.3857], ["O", 0.9197, 0.9413, 0.1543], ["Ba", 0.1833, 0.4513, 0.9445], ["Ba", 0.0933, 0.1093, 0.4167], ["O", 0.6648, 0.2707, 0.2622], ["Ba", 0.4929, 0.7736, 0.8629], ["O", 0.9428, 0.5986, 0.7798], ["O", 0.2731, 0.7289, 0.4253], ["Ba", 0.9131, 0.8145, 0.3126], ["O", 0.1021, 0.8697, 0.0061], ["O", 0.6712, 0.9848, 0.432], ["O", 0.1668, 0.5181, 0.7429], ["O", 0.7834, 0.2484, 0.4837], ["Ba", 0.7957, 0.7403, 0.7992], ["Ba", 0.6407, 0.6107, 0.3774], ["Sc", 0.9256, 0.2688, 0.5447], ["O", 0.9825, 0.2279, 0.1741], ["O", 0.4683, 0.1392, 0.2069], ["Sc", 0.9767, 0.2934, 0.0308], ["Sc", 0.749, 0.2762, 0.936], ["Ba", 0.9233, 0.5648, 0.0014], ["O", 0.9718, 0.1396, 0.6029], ["O", 0.8456, 0.3787, 0.0536], ["Ba", 0.62, 0.5143, 0.8213], ["Ba", 0.4113, 0.5434, 0.1086], ["O", 0.964, 0.3621, 0.66], ["O", 0.1222, 0.647, 0.9354], ["O", 0.7049, 0.177, 0.8245], ["Sc", 0.6162, 0.8699, 0.349], ["O", 0.7818, 0.4719, 0.3215], ["O", 0.4161, 0.9097, 0.7231], ["O", 0.6675, 0.6529, 0.9383], ["O", 0.7783, 0.3957, 0.8071], ["O", 0.9796, 0.9369, 0.4436], ["Ba", 0.655, 0.2819, 0.6649], ["O", 0.4753, 0.3582, 0.1288], ["Ba", 0.97, 0.3977, 0.2776], ["Ba", 0.3534, 0.0191, 0.3457], ["O", 0.7601, 0.9119, 0.7188], ["Ba", 0.6704, 0.7784, 0.0938], ["O", 0.6791, 0.1732, 0.0494], ["Ba", 0.3636, 0.4793, 0.7128], ["O", 0.4119, 0.202, 0.9679], ["O", 0.3799, 0.1905, 0.436], ["O", 0.0291, 0.3137, 0.4464], ["Ba", 0.3997, 0.7426, 0.2708], ["O", 0.5904, 0.932, 0.9456], ["O", 0.9002, 0.1819, 0.9585], ["Ba", 0.3415, 0.1133, 0.6164], ["O", 0.151, 0.2457, 0.9979], ["O", 0.0686, 0.4825, 0.118], ["O", 0.3517, 0.5325, 0.2982], ["O", 0.0015, 0.3862, 0.8936], ["Sc", 0.9644, 0.8309, 0.0594], ["O", 0.6006, 0.3998, 0.4673], ["O", 0.8505, 0.8079, 0.9653], ["Ba", 0.6812, 0.4619, 0.1326], ["O", 0.5219, 0.8916, 0.2286], ["O", 0.2204, 0.134, 0.7817], ["Ba", 0.0981, 0.0574, 0.1019], ["O", 0.986, 0.7021, 0.1493], ["O", 0.5292, 0.786, 0.4452], ["Sc", 0.4741, 0.3403, 0.9312], ["O", 0.5507, 0.113, 0.619], ["Sc", 0.2481, 0.5826, 0.3941], ["Ba", 0.2349, 0.9199, 0.8224], ["O", 0.2827, 0.4937, 0.5148]]}, "structure_after_r2scan": {"lattice_angstrom": [[12.849, 1.065, 0.039], [1.065, 12.874, 0.651], [0.039, 0.651, 12.541]], "sites_fractional": [["Ba", 0.4457, 0.3367, 0.5676], ["O", 0.5204, 0.3485, 0.7689], ["O", 0.2146, 0.9494, 0.285], ["Sc", 0.9017, 0.4359, 0.7905], ["Ba", 0.3038, 0.3123, 0.2635], ["Ba", 0.5366, 0.1337, 0.7977], ["Ba", 0.7816, 0.9889, 0.9155], ["Ba", 0.4905, 0.0457, 0.0711], ["O", 0.5496, 0.7352, 0.7315], ["O", 0.7094, 0.7588, 0.321], ["O", 0.2726, 0.7659, 0.8349], ["Ba", 0.112, 0.4669, 0.5497], ["O", 0.2385, 0.9439, 0.5509], ["Sc", 0.1389, 0.6045, 0.2032], ["O", 0.5935, 0.3716, 0.9953], ["Ba", 0.4121, 0.8061, 0.5811], ["Ba", 0.5778, 0.1566, 0.4059], ["O", 0.3696, 0.4949, 0.8988], ["Ba", 0.6086, 0.9461, 0.6344], ["Sc", 0.0506, 0.6275, 0.7631], ["O", 0.1548, 0.615, 0.3634], ["O", 0.3129, 0.9992, 0.0115], ["Sc", 0.5562, 0.2626, 0.1362], ["O", 0.2404, 0.6809, 0.1084], ["Sc", 0.2552, 0.129, 0.9204], ["Ba", 0.8161, 0.1122, 0.1991], ["Sc", 0.1847, 0.7334, 0.9572], ["O", 0.1095, 0.7243, 0.6563], ["Ba", 0.8454, 0.0243, 0.5531], ["Ba", 0.9961, 0.1785, 0.8213], ["Ba", 0.1516, 0.8067, 0.4565], ["O", 0.5404, 0.6412, 0.1803], ["Sc", 0.7199, 0.3482, 0.3791], ["O", 0.9112, 0.9327, 0.1405], ["Ba", 0.1849, 0.408, 0.9502], ["Ba", 0.0811, 0.0823, 0.3885], ["O", 0.6569, 0.2907, 0.2522], ["Ba", 0.4332, 0.8605, 0.8673], ["O", 0.9041, 0.5916, 0.7727], ["O", 0.3733, 0.7017, 0.4129], ["Ba", 0.8903, 0.8179, 0.3208], ["O", 0.0798, 0.8633, 0.9656], ["O", 0.7224, 0.991, 0.3566], ["O", 0.1396, 0.4947, 0.7417], ["O", 0.8351, 0.2477, 0.4632], ["Ba", 0.751, 0.7449, 0.8057], ["Ba", 0.5997, 0.6088, 0.3711], ["Sc", 0.964, 0.2543, 0.551], ["O", 0.0039, 0.1883, 0.2065], ["O", 0.4781, 0.1633, 0.2295], ["Sc", 0.9779, 0.2734, 0.0573], ["Sc", 0.7271, 0.2645, 0.9395], ["Ba", 0.9249, 0.5715, 0.0113], ["O", 0.9968, 0.111, 0.621], ["O", 0.8915, 0.3981, 0.1126], ["Ba", 0.5976, 0.5368, 0.8355], ["Ba", 0.4105, 0.5364, 0.1011], ["O", 0.9409, 0.3484, 0.6676], ["O", 0.0976, 0.6313, 0.9144], ["O", 0.7297, 0.1748, 0.8254], ["Sc", 0.6213, 0.8929, 0.3383], ["O", 0.7694, 0.4734, 0.3204], ["O", 0.433, 0.9951, 0.714], ["O", 0.7043, 0.615, 0.9693], ["O", 0.7647, 0.393, 0.8301], ["O", 0.981, 0.9343, 0.4285], ["Ba", 0.7101, 0.3008, 0.6598], ["O", 0.4103, 0.3379, 0.0831], ["Ba", 0.9744, 0.3929, 0.2872], ["Ba", 0.3696, 0.0264, 0.3513], ["O", 0.7931, 0.9242, 0.7238], ["Ba", 0.6645, 0.7671, 0.095], ["O", 0.6517, 0.1612, 0.0515], ["Ba", 0.3028, 0.5921, 0.7263], ["O", 0.3612, 0.2302, 0.8937], ["O", 0.3714, 0.1994, 0.45], ["O", 0.0787, 0.294, 0.4618], ["Ba", 0.3631, 0.7951, 0.2155], ["O", 0.6031, 0.9285, 0.9374], ["O", 0.872, 0.1968, 0.0014], ["Ba", 0.2782, 0.1105, 0.6173], ["O", 0.1276, 0.1963, 0.9963], ["O", 0.1295, 0.4638, 0.1639], ["O", 0.3604, 0.4815, 0.2943], ["O", 0.9924, 0.3775, 0.9116], ["Sc", 0.9633, 0.8157, 0.0576], ["O", 0.6066, 0.3941, 0.4762], ["O", 0.846, 0.7827, 0.9809], ["Ba", 0.6981, 0.4736, 0.1232], ["O", 0.5142, 0.9046, 0.2221], ["O", 0.1825, 0.0895, 0.7979], ["Ba", 0.1175, 0.0079, 0.1077], ["O", 0.999, 0.6901, 0.1658], ["O", 0.5227, 0.9121, 0.4605], ["Sc", 0.4486, 0.3518, 0.9161], ["O", 0.6069, 0.1498, 0.6078], ["Sc", 0.309, 0.5724, 0.4036], ["Ba", 0.1225, 0.9114, 0.7302], ["O", 0.3009, 0.4963, 0.5466]]}, "run_times": ["r²SCAN and HSE06 on the channel's crystal in our DFT code (8 atoms): 8 s on 16 vCPUs (Intel Xeon).", "melt and quench of the insulator on the channel with PET-MAD, 10 runs (266 atoms): 662 to 1,592 s each on 16 vCPUs (AMD EPYC, Intel Xeon).", "r²SCAN relaxation of the stack in our DFT code, 10 runs (362 atoms): 300 to 549 s each on 16 vCPUs (AMD EPYC, Intel Xeon).", "melt, quench and vibrations of the glass with PET-MAD, on its energy's gradient, 6 runs (99 atoms): 2,671 to 3,011 s each on 4 vCPUs (AMD EPYC).", "r²SCAN relaxation of the glass in our DFT code, 6 runs (99 atoms): 139 to 672 s each on 16 vCPUs (AMD EPYC, Intel Xeon).", "levels of the glass in our DFT code, once with HSE06 and twice with dielectric-dependent PBE0, 6 runs (99 atoms): 360 to 432 s each on 16 vCPUs (AMD EPYC)."]}